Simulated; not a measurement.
{"formula": "Ca3Cd3PdO8", "space_group": "R-3m", "property": "band gap", "method": {"name": "HSE06, without phonons or spin–orbit coupling, but for the values that name the coupling", "program": "dft", "known_error": "We have no test on such crystals, and in our tests on nine compounds of Pd, Pt or Ir without moments, none an oxide, fluoride or chloride, HSE06 missed the measured gap by 0.3 eV on average, either way."}, "notes": ["If this gap lies between the filled and the empty d levels of Pd, excitations within that shell can absorb light far below it.", "HSE06's band edges were sought on its k-mesh, at points where the ground state's bands lie at or near their edges, and where its own levels pointed to a narrower gap. So a place that symmetry doesn't fix is usually taken from those bands, and is only rough.", "Coordinates of k are in the reciprocal axes of the conventional cell."], "structure": {"cell": {"a": 6.664, "c": 16.016}, "sites": [["Ca", "9d", 0.5, 0, 0.5], ["Cd", "9e", 0.5, 0, 0], ["Pd", "3a", 0, 0, 0], ["O", "6c", 0, 0, 0.2487], ["O", "18h", 0.1457, 0.8543, 0.0722]], "relaxed_in": "r²SCAN", "starting_structure": "a calculated one from the Alexandria database"}, "values": {"band_gap_eV": 3.1, "gap_type": "indirect", "valence_top_at": "zone-boundary point k = (0, 0, 1.5)", "conduction_bottom_at": "zone-boundary point k = (0, 0.5, 1)", "least_direct_gap_eV": 3.59, "least_direct_gap_at": "near k = (0.2, 0.4, 1)", "band_gap_with_spin_orbit_eV": 3.08}, "ground_state": {"method": "r²SCAN", "program": "dft", "energy_above_hull_meV_per_atom": 0, "band_gap_eV": 1.87, "magnetic_order": "none"}, "notes_on_the_results": {"notes": ["The gap with spin–orbit coupling is HSE06's, less the 0.02 eV that the coupling takes from the gap in r²SCAN on this structure."]}, "run_times": {"this_property": ["HSE06 single point with band energies (15 atoms, 50 k-points, bands at 2 k-points): 24 s on 16 vCPUs (AMD EPYC).", "r²SCAN+SOC single point with band energies (15 atoms, 50 k-points, with a search for the band edges over many further k-points): 11 s on 16 vCPUs (AMD EPYC).", "Together these used 9.3 vCPU-minutes.", "Of these, the runs added for a study of the band edges with spin–orbit coupling (methods run: r²SCAN+SOC) used 2.9 vCPU-minutes.", "A calculation may also rest on runs that weren't added for it."]}}